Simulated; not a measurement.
{"formula": "C10H8AuCl2N3O3", "space_group": "C2/c", "property": "effective masses", "method": {"name": "r²SCAN+rVV10 without spin–orbit coupling or phonons, as the bare bands' conductivity masses, averaged over each edge's carriers at 300 K", "program": "The DFT code and BoltzTraP2 26.3.1"}, "notes": ["A carrier's mass is the harmonic mean over directions.", "The distance to the next band is the least at one k-point, among the states within 0.1 eV of the edge.", "A density-of-states mass gives the effective density of states at 300 K, and can lie under the conductivity mass where a band isn't parabolic.", "Spin–orbit coupling on its heavy atoms can change the masses markedly.", "Values are capped at 50 mₑ. A heavier mass is only rough, and the interpolation's noise can make it far too light.", "Coordinates of k are in the reciprocal axes of the conventional cell."], "caution": "Some of these results are doubtful; see the notes after them.", "values": {"electron_mass_mₑ": 6.4, "electron_masses_by_direction_mₑ": {"along [101]": 2.2, "along b": "over 50", "at 26° from a": "over 50"}, "electron_density_of_states_mass_mₑ": 13, "effective_density_of_conduction_states_at_300_K_per_cm3": 1.2e+21, "conduction_bottom_at": "Γ", "distance_to_the_next_conduction_band_eV": 0.0, "hole_mass_mₑ": "over 50", "hole_masses_by_direction_mₑ": {"along b": "over 50", "at 2° from [101]": "over 50", "at 28° from a": "over 50"}, "hole_density_of_states_mass_mₑ": 34, "effective_density_of_valence_states_at_300_K_per_cm3": 5e+21, "valence_top_at": "zone-boundary point k = (0, 1, 0)", "distance_to_the_next_valence_band_eV": 0.0}, "structure": {"cell": {"a": 6.747, "b": 13.879, "c": 12.63, "beta": 93.29}, "sites": [["Au", "4e", 0, 0.1701, 0.25], ["C", "8f", 0.0549, 0.0302, 0.8012], ["C", "8f", 0.1124, 0.1127, 0.8568], ["C", "8f", 0.203, 0.0675, 0.4353], ["C", "8f", 0.2155, 0.1033, 0.9545], ["C", "8f", 0.2382, 0.4875, 0.0054], ["O", "4e", 0, 0.5222, 0.25], ["O", "8f", 0.0928, 0.3421, 0.8233], ["N", "4e", 0, 0.6122, 0.25], ["N", "8f", 0.1006, 0.058, 0.3423], ["H", "8f", 0.0769, 0.1835, 0.8246], ["H", "8f", 0.1588, 0.4965, 0.9289], ["H", "8f", 0.2352, 0.1405, 0.461], ["H", "8f", 0.2395, 0.3337, -0.0003], ["Cl", "8f", 0.1211, 0.2878, 0.3615]], "relaxed_in": "r²SCAN+rVV10", "starting_structure": "a measured one from the Crystallography Open Database"}, "ground_state": {"method": "r²SCAN+rVV10", "program": "dft", "energy_above_hull_meV_per_atom": 420, "magnetic_order": "none"}, "notes_on_the_results": {"notes": ["The conduction band comes within 0.02 eV of its bottom at the zone-boundary point k = (0, 1, 0) too.", "Electrons, whose edge lies at Γ: 2.17 mₑ along [101], 250 along b and over 330 at 26° from a, with a harmonic mean of 6.41. Their band comes within 0.02 eV of that edge at the zone-boundary point k = (0, 1, 0), where the gap counts as direct. Their density-of-states mass, with all bands and valleys, is 13.3 mₑ. At the edge's own wavevector, the next band lies 0.18 eV higher. Among the states within 0.1 eV of the edge, that vertical distance falls to zero.", "Holes, whose edge lies at the zone-boundary point k = (0, 1, 0): 340 mₑ along b, 1100 at 2° from [101] and 4600 at 28° from a, with a harmonic mean of 730. Their density-of-states mass, with all bands and valleys, is 34.0 mₑ. At the edge's own wavevector, the next band lies 0.01 eV lower. Among the states within 0.1 eV of the edge, that vertical distance falls to zero.", "The gap of these bands, 1.29 eV, is well under HSE06's with spin–orbit coupling, 2.75, so their edges may be other states than the real ones, or have other shapes.", "The remaining notes are on the crystal's structure and ground state.", "Its volume ends 6% smaller than in the measured structure from which it began. The calculation leaves out thermal and zero-point expansion.", "In our tests on crystals of molecules, so narrow a gap in r²SCAN+rVV10 was typically 25 to 40% narrower than HSE06's."], "on_the_method": {"known_error": "We have no test on crystals of molecules or on bands as narrow as its electrons' and holes', whose masses depend strongly on the functional, and whose real carriers often hop as small polarons."}}, "run_times": {"this_property": ["r²SCAN+rVV10 single point with band energies, 6 runs (54 atoms, 16 k-points): from 10 s (bands at 33 k-points) to 2.9 min (bands at 320 k-points) on 16 vCPUs, summing to 6.8 min.", "BoltzTraP2, band interpolation and Boltzmann transport (54 atoms, 4 bands, 484 irreducible k-points): 5 s on 4 vCPUs (AMD EPYC).", "Together these used 1.8 vCPU-hours."]}}